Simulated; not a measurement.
{"formula": "Sr6TiO8", "space_group": "Fm-3m", "property": "point defect", "of": {"defect": "Ho on Sr's site"}, "method": {"name": "HSE06 supercell at one k-point, with the atoms held where r²SCAN left them after a search in PBEsol, and corrected for its size, with the 4f electrons of Ho held in the core, as many as Ho³⁺ has", "program": "VASP 6.6.1, with our DFT code for the band gap and the permittivities, and pydefect 0.10.1 for the correction", "known_error": "This sort of defect wasn't checked systematically, but donors' levels deeper than 0.1 eV were 0.3 eV from measured ones on average, and anion vacancies' 0.5 eV; any level at which the 4f shell of Ho gains or loses an electron is missing, and so is any charge that needs one."}, "notes": ["Charges from +1 to −1 were calculated, in a supercell of 60 atoms whose images lie 10.0 Å apart. There, at one mean-value k-point, away from Γ, VASP relaxed ten defect structures with PBEsol, and then, with r²SCAN, the best at each charge that the defect held. A relaxation stops, often at its first step in the second functional, once it is predicted to gain under 4 meV more in the first or 8 meV in the second, and that gain is counted. One that runs out of steps may have up to 50 meV left. The size correction (after Kumagai and Oba) uses a static permittivity of 21.", "Only the nearest neighbours are listed, so longer bonds may be left out.", "In such a compound of Ti, HSE06's gap may be too wide as well as too narrow, and the levels' depths err with it.", "The remaining notes are on the crystal's structure and ground state.", "In a wide-gap oxide of Ti, V, Nb, Ta, Mo or W, the gap in r²SCAN is typically 0 to 15% below the measured edge of absorption, by our tests."], "caution": "Some of these results are doubtful; see the notes after them.", "structure": {"cell": {"a": 10.024}, "sites": [["Sr", "24d", 0, 0.25, 0.25], ["Ti", "4a", 0, 0, 0], ["O", "8c", 0.25, 0.25, 0.25], ["O", "24e", 0.203, 0, 0]], "relaxed_in": "r²SCAN", "starting_structure": "a guess, made by putting other elements into a structure that a learned potential had relaxed, and scaling its cell"}, "values": {"host_band_gap_eV": 4.75, "stable_charges": [1, 0], "further_charges_may_be_stable": true, "transition_levels": [{"charges": "+1/0", "above_valence_band_eV": 3.93, "below_conduction_band_eV": 0.82}]}, "ground_state": {"method": "r²SCAN", "program": "our DFT code", "energy_above_hull_meV_per_atom": 74, "magnetic_order": "none"}, "notes_on_the_results": {"notes": ["VASP then ran HSE06 on two of the defect's structures and on the perfect cell, with the atoms held. Those are the states that were stable in r²SCAN or might become so, and the hybrid hasn't tested any other charge. The valence-band top is the perfect cell's highest level, moved by r²SCAN's step from its k-point to the true top, and the gap of 4.7 eV is HSE06's by our DFT code.", "As the Fermi level rises through the gap, the defect's charge goes from +1 to 0. (+1/0) lies 3.93 eV above the valence-band top and 0.82 eV below the conduction-band bottom. No negative state was found to be stable in the gap (but no starting structure put a second electron into the first one's distortion).", "Counting from the valence-band top, the study from r²SCAN's energies, in the same gap, has (+1/0) at 3.59 eV. That study's energy at a charge of 0 isn't plain r²SCAN's, whose self-interaction tends to spread a carrier. The trapped electron's energy is taken from its orbital, as calculated in the same structure without that carrier.", "At a charge of +1, it has 6 O at 2.31 to 2.39 Å, where Sr had 6 O at 2.51 to 2.55 Å. At a charge of 0, with one unpaired electron and 93% of the atoms' spin on one Ti, it has 6 O at 2.27 to 2.43 Å, where Sr had 6 O at 2.51 to 2.55 Å.", "With self-interaction taken out, the study in r²SCAN traps an electron 1.16 eV from the conduction-band bottom, at a charge of 0. Methods can differ by half an eV or more on such a carrier, even on one structure.", "The 4f electrons of Ho are held in the core, so any band edge, level or trapping that they would bring is left out. At a charge of −1 the extra electrons spread widely from each of the search's usual starting structures that settled in PBEsol, whose conduction band lies too low. So four distorted starting structures were relaxed again at a k-point where that band lies 0.18 eV higher. None gave a settled structure with those electrons localised in the gap. A DX centre isn't ruled out."]}, "run_times": {"this_property": ["Our DFT code, r²SCAN single point (15 atoms, 4×4×4 k-mesh): 6 s on 4 vCPUs (AMD EPYC).", "Our DFT code, HSE06 single point with band energies (15 atoms, 3×3×3 k-mesh, bands at 1 k-point): 20 s on 16 vCPUs (AMD EPYC).", "Our DFT code, r²SCAN single point with band energies (15 atoms, 4×4×4 k-mesh, bands at 4 k-points): 7 s on 4 vCPUs (AMD EPYC).", "Our DFT code, r²SCAN DFPT Γ-point phonons, permittivity and Born charges with their ground state (15 atoms, 4×4×4 k-mesh, further k-points of its own for the field's response): 46 s on 16 vCPUs (AMD EPYC).", "pydefect, finite-size charge corrections, 17 runs: 2 to 3 s each on 4 vCPUs (AMD EPYC), summing to 45 s.", "Its runs, timed or not, include those on the perfect crystal, and the semilocal search for the defect's structures."]}}